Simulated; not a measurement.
{"formula": "BaSbO2Cl", "space_group": "Cmcm", "property": "point defect", "of": {"defect": "O on Cl's site"}, "method": {"name": "r²SCAN supercell at one k-point, searched from several starting structures in PBEsol, relaxed in VASP, given its energies by single points in our DFT code, corrected for its size, and set against HSE06's band edges", "program": "VASP 6.6.1 for the supercells' structures, with our DFT code for their energies, our DFT code for the band edges and the permittivity, and pydefect 0.10.1 for the correction", "known_error": "This sort of defect wasn't checked systematically, but donors' levels deeper than 0.1 eV were 0.4 eV from measured ones on average, and anion vacancies' 0.6 eV; formation energies were 0.5 eV off for Schottky and Frenkel pairs, nearly all in halides, and a like calculation of neutral oxygen vacancies was 0.8 eV off. All those tests but the oxygen vacancies' had VASP's energies for the supercells, and not our DFT code's. The cells weren't relaxed again in our DFT code, which would usually change the energies only slightly."}, "notes": ["Charges from +1 to −1 were calculated, in a supercell of 60 atoms whose images lie 11.1 Å apart. There, at one mean-value k-point, away from Γ, VASP relaxed eleven defect structures with PBEsol, and then, with r²SCAN, the best at each charge that the defect held. A relaxation stops, often at its first step in the second functional, once it is predicted to gain under 4 meV more in the first or 8 meV in the second, and that gain is counted. One that runs out of steps may have up to 50 meV left. The size correction (after Kumagai and Oba) uses a static permittivity of 9.1 to 12.3 by axis.", "The remaining notes are on the crystal's structure and ground state.", "The gap in r²SCAN is typically 20 to 30% too narrow, by our tests."], "structure": {"cell": {"a": 5.88, "b": 12.924, "c": 5.544}, "sites": [["Ba", "4c", 0, 0.1278, 0.25], ["Sb", "4c", 0, 0.4311, 0.25], ["O", "8e", 0.2837, 0, 0], ["Cl", "4c", 0, 0.7518, 0.25]], "relaxed_in": "r²SCAN", "starting_structure": "a measured one from the Crystallography Open Database"}, "values": {"host_band_gap_eV": 3.98, "stable_charges": [1, -1], "further_charges_may_be_stable": true, "transition_levels": [{"charges": "+1/-1", "above_valence_band_eV": 1.68, "below_conduction_band_eV": 2.31}], "formation_energy_with_fermi_level_at_valence_band_top_eV": {"+1": null, "-1": 3.1}, "formation_energy_with_fermi_level_in_mid_gap_eV": null, "growth_for_these_energies": {"favours_the_defect": "most", "chemical_potentials_from_elements_at_0_K_eV": {"O": -2.25, "Cl": -2.52}, "in_equilibrium_with": ["solid BaSb₂O₆ from the Materials Project", "solid Ba₃SbO₃Cl₃ (structure by analogy)", "solid Ba₂Sb₂O₅ from the Materials Project"]}, "opposite_growth": {"chemical_potentials_from_elements_at_0_K_eV": {"O": -2.34, "Cl": -1.9}, "in_equilibrium_with": ["elemental Sb", "solid BaCl₂ from the Materials Project", "solid Sb₂O₃ from the Materials Project"], "adds_to_formation_energy_eV": 0.71}}, "ground_state": {"method": "r²SCAN", "program": "our DFT code", "energy_above_hull_meV_per_atom": 0, "magnetic_order": "none"}, "notes_on_the_results": {"notes": ["Aligned by the mean electrostatic potential, HSE06's valence-band top lies 0.44 eV below r²SCAN's, and its conduction-band bottom 0.23 eV above r²SCAN's, whose gap is 3.31 eV with the supercell's settings. These values leave out spin–orbit coupling, which narrows the ground state's gap by 0.02 eV. Unless it is said below, a deep level stays put while those edges move, so its depth changes by that edge's shift.", "The formation energies and levels are from single points in our DFT code with r²SCAN, at the same k-point, on the structures that VASP relaxed: the perfect cell's and the defect's at charges of +1, 0 and −1, and also as the trapped hole distorts it. The elements' energies are our DFT code's too, as the chemical potentials are. The structures, the spins, the orbitals that decide which states count and the relaxation that follows a capture are VASP's. So are r²SCAN's own gap and band edges above.", "The level (+1/−1) takes more than one electron at once, but a charge between may be stable, so a negative U isn't shown.", "At a charge of −1, it has 1 Sb at 2.01 Å, 3 Ba at 2.82 to 3.15 Å and 4 O at 2.84 to 3.74 Å, where Cl had 4 Ba at 3.18 to 3.35 Å, 4 Sb at 3.64 to 3.74 Å and 8 O at 3.76 to 3.87 Å (of which 1 Ba is now 4.67 Å away, 3 Sb are now 4.07 to 4.37 Å away and 4 O are now 4.37 to 4.87 Å away), and lies 1.3 Å off the site. At a charge of +1, it has 1 Sb at 1.86 Å, 3 Ba at 2.70 to 3.31 Å and 2 O at 2.90 Å, where Cl had 4 Ba at 3.18 to 3.35 Å, 4 Sb at 3.64 to 3.74 Å and 8 O at 3.76 to 3.87 Å (of which 1 Ba is now 5.50 Å away, 3 Sb are now 4.69 to 4.97 Å away and 6 O are now 4.38 to 5.42 Å away), and lies 2.1 Å off the site.", "Cl₂ and O₂ are taken as no richer than at 1000 K and 1 bar, and all else is at 0 K. With the Fermi level near enough to the valence-band top, or near enough to the conduction-band bottom, its energy may be below zero, and if so it would form until it had pushed the Fermi level back.", "At a charge of +1 it has moved so far that it is really an interstitial beside a vacancy. Only the nearest neighbours are listed, so longer bonds may be left out. HSE06 often makes so wide a gap too narrow, by a few tenths of an eV or, in the widest, by over 2 eV, so levels may lie further from one edge or both than is given, and one just inside the true gap may be missed. The edges' error also passes into the formation energies of charged states, and of those with a shallow or localised carrier.", "At one or more charges, the potentials at the distant atoms, on which the correction for the supercell's size is aligned, disagree among themselves. So that correction is unusually uncertain there, and the values that it's likeliest to spoil aren't given.", "With two or more holes, this defect may have a lower structure than the search found, since the atoms around it can then bond or move in more ways than were tried. So the values that this is likeliest to change aren't given, and the others are for the structures that were found."]}, "run_times": {"this_property": ["Our DFT code, r²SCAN single point (10 atoms, 48 k-points): 7 s on 4 vCPUs (AMD EPYC).", "Our DFT code, HSE06 single point with band energies (10 atoms, 36 k-points, bands at 3 k-points): 43 s on 16 vCPUs (AMD EPYC).", "Our DFT code, r²SCAN single point with band energies (10 atoms, 90 k-points, bands at 4 k-points): 10 s on 4 vCPUs (AMD EPYC).", "Our DFT code, r²SCAN DFPT Γ-point phonons, permittivity and Born charges with their ground state (10 atoms, 48 k-points, further k-points of its own for the field's response): 26 s on 16 vCPUs (AMD EPYC).", "pydefect, finite-size charge corrections, 13 runs: 2 to 4 s each on 4 vCPUs, summing to 36 s.", "Our DFT code, r²SCAN single point, 5 runs (60 atoms, 1 k-point): from 42 s (charged cell) to 99 s (spin-polarised) on 4 vCPUs (Intel Xeon), summing to 5.1 min.", "Our DFT code, r²SCAN single point with band energies (10 atoms, 90 k-points, bands at 16 k-points): 23 s on 4 vCPUs (Intel Xeon).", "Its runs, timed or not, include those on the perfect crystal, and any on an element, but not those behind its hull of competing phases."]}}